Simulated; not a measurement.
{"formula": "GaSnF4", "space_group": "C2/m", "property": "refractive index and optical absorption", "method": {"name": "r²SCAN by independent particles, moved to HSE06's gap, without excitons, local fields, phonons or spin–orbit coupling", "program": "dft", "known_error": "In our tests on 54 crystals with direct gaps over 1.2 eV, it missed the refractive index measured below the gap by 3% on average, while Abbe numbers were about a quarter too high, and absorption near the edge was often only half the measured."}, "notes": ["The onsets rest on HSE06's gap, which is too narrow in such halides, and leave out excitons, which lower a real edge and so take back part of that error. In our tests on five, that gap lay from 1.5 eV under the measured edge of absorption to 0.3 above it.", "Coordinates of k are in the reciprocal axes of the conventional cell.", "The remaining notes are on the crystal's structure and ground state.", "The gap of a halide in r²SCAN is typically 25 to 35% too narrow, by our tests."], "values": {"refractive_index_at_long_wavelengths": 1.75, "electronic_permittivity": 3.08, "refractive_index_at_589_nm": 1.8, "refractive_index_at_589_nm_by_polarisation": {"at 6° from a": 1.77, "along b": 1.79, "nearly perpendicular to the ab plane": 1.84}, "birefringence_at_long_wavelengths": 0.065, "birefringence_at_589_nm": 0.077, "abbe_number": 22, "onset_of_direct_absorption_at_1_per_μm_eV": 4.68, "onset_above_band_gap_eV": 0.2, "onset_of_direct_absorption_at_10_per_μm_eV": 4.86, "direct_absorption_at_589_nm_per_μm": 0, "efficiency_of_an_ideal_solar_cell_0.5_μm_thick_by_direct_absorption_percent": 0.0}, "structure": {"cell": {"a": 14.558, "b": 4.039, "c": 7.294, "beta": 116.92}, "sites": [["Ga", "4i", 0.0115, 0, 0.1753], ["Sn", "4i", 0.2409, 0, 0.764], ["F", "4i", 0.0876, 0, 0.7271], ["F", "4i", 0.1388, 0, 0.4056], ["F", "4i", 0.2751, 0, 0.1202], ["F", "4i", 0.4887, 0, 0.7911]], "relaxed_in": "r²SCAN", "starting_structure": "a calculated one from the Alexandria database"}, "ground_state": {"method": "r²SCAN", "program": "dft", "energy_above_hull_meV_per_atom": 126, "magnetic_order": "none"}, "notes_on_the_results": {"notes": ["Every transition is moved up by 0.75 eV, which makes the least direct gap 4.67 eV, as in HSE06. The band gap in HSE06 is 4.48 eV, and without phonons nothing is absorbed between the two.", "The transition across r²SCAN's least direct gap, at the zone-boundary point k = (1, 0, −0.5), is allowed: its Kane energy 2|p|²/m is 2.80 eV, as a mean over polarisations.", "Some polarisation reaches 1 per μm at 4.67 eV, and at 4.87 eV all of them do, a spread of 0.20 eV. The first polarisation lies at 56° from a and the last at 30° from c, 89° apart.", "Up to 12 eV, the mean ε₂, smoothed by 0.1 eV, has peaks of 3.9 at 5.5 eV, 3.9 at 6.0 eV and 2.7 at 8.8 eV."]}, "run_times": {"this_property": ["HSE06 single point with band energies (12 atoms, 36 k-points, bands at 7 k-points): 14 s on 16 vCPUs (AMD EPYC).", "r²SCAN single point with independent-particle optics (12 atoms, 96 k-points, 48-point k-mesh for the optics, 95 bands, k·p interpolation between the k-points): 48 s on 4 vCPUs (AMD EPYC).", "r²SCAN single point with independent-particle optics (12 atoms, 96 k-points, 1 k-point for the optics, 23 empty bands): 15 s on 4 vCPUs (AMD EPYC).", "Together these used 7.9 vCPU-minutes."]}}